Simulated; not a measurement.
{"formula": "Ba6Te3SeS2", "space_group": "C2/m", "property": "point defect", "of": {"defect": "Te vacancy", "site": ["Te", "2a", 0, 0, 0]}, "method": {"name": "r²SCAN+rVV10 supercell at one k-point, searched from several starting structures in PBEsol, corrected for its size, and set against HSE06's band edges", "program": "VASP 6.6.1, with our DFT code for the band edges and the permittivity, and pydefect 0.10.1 for the correction", "known_error": "Seven anion vacancies' levels were 0.6 eV from measured ones on average; formation energies were 0.5 eV off for Schottky and Frenkel pairs, nearly all in halides, and a like calculation of neutral oxygen vacancies was 0.8 eV off."}, "notes": ["Charges from +2 to 0 were calculated, in a supercell of 48 atoms whose images lie 12.6 Å apart. There, at one mean-value k-point, away from Γ, VASP relaxed seven defect structures with PBEsol, and then, with r²SCAN+rVV10, the best at each charge that the defect held. A relaxation stops, often at its first step in the second functional, once it is predicted to gain under 4 meV more in the first or 8 meV in the second, and that gain is counted. One that runs out of steps may have up to 50 meV left. The size correction (after Kumagai and Oba) uses a static permittivity of 12.1 to 12.3 by axis. Of two sites it is on the one that is lowest at a charge of +2, by 0.01 eV in PBEsol. Its other charges were started only there, and on another site its levels may differ.", "The remaining notes are on the crystal's structure and ground state.", "The gap in r²SCAN+rVV10 is typically 20 to 30% too narrow, by our tests.", "With spin–orbit coupling a gap in r²SCAN+rVV10 is usually too narrow, so it needn't be nearer the real one than the gap without."], "caution": "Some of these results are doubtful; see the notes after them.", "values": {"host_band_gap_eV": 2.35, "stable_charges": [2, 1, 0], "further_charges_may_be_stable": true, "transition_levels": [{"charges": "+2/+1", "above_valence_band_eV": 1.35, "below_conduction_band_eV": 1.0}, {"charges": "+1/0", "above_valence_band_eV": null, "below_conduction_band_eV": null}], "formation_energy_with_fermi_level_at_valence_band_top_eV": {"+2": -3.27, "+1": -1.93, "0": null}, "formation_energy_with_fermi_level_in_mid_gap_eV": -0.93, "growth_for_these_energies": {"favours_the_defect": "most", "chemical_potentials_from_elements_at_0_K_eV": {"Te": -4.23}, "in_equilibrium_with": ["the phases into which the crystal would decompose, in its place", "elemental Ba", "solid BaTe from the Materials Project"]}, "opposite_growth": {"chemical_potentials_from_elements_at_0_K_eV": {"Te": -0.07}, "in_equilibrium_with": ["the phases into which the crystal would decompose, in its place", "solid BaTe from the Materials Project", "solid BaTe₂ from the Materials Project"], "adds_to_formation_energy_eV": 4.16}, "unpaired_electrons": {"+2": 0, "+1": 1}, "capture_of_a_carrier": {"charge_before": 1, "captures": "hole", "zero_phonon_line_eV": 1.35, "relaxation_energy_eV": 0.59, "mean_phonon_energy_meV": 14, "huang_rhys_factor": 42.6, "classical_barrier_to_nonradiative_capture_eV": 0.25, "emission_peak_if_radiative_eV": 0.76, "emission_width_at_300_K_eV": 0.41}}, "structure": {"cell": {"a": 8.233, "b": 14.259, "c": 8.277, "beta": 109.37}, "sites": [["Ba", "4i", 0.2376, 0, 0.729], ["Ba", "8j", 0.246, 0.3306, 0.73], ["Te", "2a", 0, 0, 0], ["Te", "4g", 0, 0.3351, 0], ["Se", "2d", 0, 0.5, 0.5], ["S", "4h", 0, 0.167, 0.5]], "relaxed_in": "r²SCAN+rVV10", "starting_structure": "a calculated one from the Alexandria database"}, "ground_state": {"method": "r²SCAN+rVV10", "program": "our DFT code", "energy_above_hull_meV_per_atom": 26, "magnetic_order": "none"}, "notes_on_the_results": {"notes": ["Aligned by the mean electrostatic potential, HSE06's valence-band top lies 0.28 eV below r²SCAN+rVV10's, and its conduction-band bottom 0.24 eV above r²SCAN+rVV10's, whose gap is 1.83 eV with the supercell's settings. These values leave out spin–orbit coupling, which narrows the ground state's gap by 0.23 eV. Unless it is said below, a deep level stays put while those edges move, so its depth changes by that edge's shift.", "The level (+1/0) isn't given: a further electron may well be held like the one before it, but this method can't show how deeply. It isn't known whether the defect can turn negative.", "At a charge of +2, its 6 nearest Ba (at first 3.43 to 3.48 Å away) move about 0.2 Å outwards. At a charge of +1, with one unpaired electron and 71% of the atoms' spin on six Ba, its 6 nearest Ba (at first 3.43 to 3.48 Å away) move about 0.05 Å outwards.", "These energies put the crystal 26 meV per atom above its competing phases of other formulas, which is within the functional's error, so it is taken as level with them, which narrows the chemical potentials' range or fixes them.", "At a charge of +1 the defect can capture a hole from the valence-band top, which frees 1.35 eV. The atoms then move, by 5.0 amu^½ Å in mass-weighted distance, and give 0.59 eV to phonons, so the emission peaks at 0.76 eV. Of that relaxation, 0.21 eV is the correction for the cell's size, mostly for the ions' polarisation beyond it. The motion and its forces are only those within the cell. By the forces that set off that motion, the phonons' mean energy is 14 meV, and so the Huang–Rhys factor is 43. That makes the band 0.21 eV wide at half its height in the cold, and 0.41 eV at 300 K. The two states' parabolas cross 0.25 eV up, which is the classical barrier to capture without light. Any error in HSE06's gap passes into these energies. Stiff modes rule the phonons' mean energy, so the Huang–Rhys factor is a lower bound. In our tests in GaN, this method's emission peaks were 0.15 to 0.9 eV too low.", "These further numbers aren't settled. By r²SCAN+rVV10's own states, at +2, +1 and 0, (+1/0) lies 0.05 eV inside the conduction band.", "These numbers aren't settled, and are only for information. With the Fermi level at the valence-band top, the formation energy came out at 0.39 eV or less at a charge of 0. A bound isn't a run's energy, but that of the next charge with a weakly bound carrier added.", "With the Fermi level less than 1.93 eV above the valence-band top its energy is below zero, so it would form until it had pushed the Fermi level back."]}, "run_times": {"this_property": ["Our DFT code, r²SCAN single point, 2 runs (12 atoms): 15 s (3×3×3 k-mesh) and 36 s (100 k-points) on 4 vCPUs (AMD EPYC).", "Our DFT code, r²SCAN single point with band energies, 3 runs (12 atoms, 3×3×3 k-mesh): from 11 s (bands at 47 k-points) to 21 s (bands at 75 k-points) on 16 vCPUs (AMD EPYC), summing to 43 s.", "Our DFT code, HSE06 single point with band energies (12 atoms, 3×3×3 k-mesh, bands at 3 k-points): 3.8 min on 16 vCPUs (Intel Xeon).", "Our DFT code, r²SCAN single point with band energies (12 atoms, 36 k-points, bands at 4 k-points): 29 s on 4 vCPUs (Intel Xeon).", "Our DFT code, r²SCAN DFPT Γ-point phonons, permittivity and Born charges with their ground state (12 atoms, 32 k-points, further k-points of its own for the field's response): 98 s on 16 vCPUs (Intel Xeon).", "pydefect, finite-size charge corrections, 9 runs: 2 to 3 s each on 4 vCPUs (AMD EPYC), summing to 22 s.", "Its runs, timed or not, include those on the perfect crystal, and any on an element, but not those behind its hull of competing phases."]}}